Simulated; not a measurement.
{"formula": "HfTi2Pd4Sb4", "space_group": "I-42m", "property": "surface energy and band edges", "of": {"face": "(0 0 1)", "terminations": ["2 Pd, with Sb at 1.32 Å beneath it as cut", "HfSb2, with 2 Pd at 1.62 Å beneath it as cut"]}, "method": {"name": "r²SCAN on a slab", "program": "dft"}, "notes": ["The cut breaks 10.3 Pd–Sb (2.73 Å), 5.1 Hf–Pd (2.67 Å), 5.1 Ti–Sb (3.07 Å) and 2.6 Hf–Sb (3.20 Å) bonds per nm², for the two new faces together.", "The slab's two sides differ, so its energy and stress are their means, and any pair of numbers is in the order of the terminations.", "The slab is bare and stoichiometric. A learned potential (PET-OMat) chose its cut.", "The values leave out spin–orbit coupling."], "caution": "Some of these results are doubtful; see the notes after them.", "structure": {"cell": {"a": 6.233, "c": 12.271}, "sites": [["Hf", "2a", 0, 0, 0], ["Ti", "4d", 0, 0.5, 0.25], ["Pd", "8i", 0.2405, 0.2405, 0.1317], ["Sb", "4c", 0, 0.5, 0], ["Sb", "4e", 0, 0, 0.2608]], "relaxed_in": "r²SCAN", "starting_structure": "a calculated one from the Open Quantum Materials Database", "slab": {"atoms": 33, "thickness_A": 18.4, "surface_cell": {"a": 6.23, "b": 6.23, "gamma": 90.0}}}, "values": {"mean_surface_energy_J_per_m2": null, "ionisation_energy_eV": null, "electron_affinity_eV": null}, "ground_state": {"method": "r²SCAN", "program": "dft", "energy_above_hull_meV_per_atom": 5, "magnetic_order": "none"}, "notes_on_the_results": {"notes": ["As cut, the slab has an electric field inside, from a polar cut or from charge that passes between its sides, and it wasn't relaxed. Another termination of this face needn't have one. Such a field tilts a slab's levels, and makes its energy depend on its thickness. So its figures are unreliable, and none is given as a value.", "The remaining notes are on the crystal's structure and ground state.", "Without spin–orbit coupling, a narrow gap in r²SCAN of a compound of Sb, Te, Hg or Tl can be too wide as well as too narrow."], "on_the_method": {"known_error": "None applies, since it gives no value."}}, "run_times": {"this_property": ["The learned potential PET-OMat, first guess at the structure, which DFT may not use (11 atoms): 7 s on 4 vCPUs (AMD EPYC).", "The learned potential PET-OMat, screening and relaxations of candidate slabs, 4 runs (at most 128 atoms): from 51 s (1 face) to 5.5 min (12 faces) on 16 vCPUs (AMD EPYC), summing to 8.7 min.", "r²SCAN single point, 38 runs: from 25 s (22 atoms, 12 k-points, cell with vacuum) to 27 min (110 atoms, 32 k-points, cell with vacuum) on 16 vCPUs, summing to 2.6 h.", "r²SCAN single point, 4 runs: from 52 s (11 atoms, 150 k-points) to 2.0 min (33 atoms, 9 k-points, cell with vacuum) on 4 vCPUs (Intel Xeon), summing to 5.2 min.", "r²SCAN relaxation in a fixed cell, 18 runs (cell with vacuum): from 37 s (33 atoms, 25 k-points, 5 steps) to 18 min (110 atoms, 15 k-points, 6 steps) on 16 vCPUs, summing to 75 min.", "HSE06 single point with band energies (11 atoms, 75 k-points, bands at 4 k-points): 75 s on 16 vCPUs (Intel Xeon).", "r²SCAN single point with band energies (11 atoms, 75 k-points, bands at 1 k-point): 16 s on 4 vCPUs (Intel Xeon).", "r²SCAN single point with band energies, 2 runs (66 atoms, cell with vacuum): 3.7 min (36 k-points, bands at 14 k-points) and 9.2 min (40 k-points, bands at 17 k-points) on 16 vCPUs.", "HSE06 single point, 6 runs (cell with vacuum): from 4.0 min (44 atoms, 6 k-points) to 25 min (66 atoms, 6 k-points) on 16 vCPUs, summing to 68 min.", "Together these used 86 vCPU-hours.", "These runs were for 7 cuts of its faces together."]}}